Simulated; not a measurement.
{"formula": "Sc4GeSe2", "space_group": "Cmcm", "property": "magnetic ground state among collinear orders", "method": {"name": "r²SCAN", "program": "dft", "known_error": "On metals with no moment on V to Ni or in an f shell in our tests, it told rightly whether a magnet has a net moment or is an antiferromagnet in 4 of 7, gave moments to 7 of 18 that have no magnetic order, and made weak magnets' moments several times too large. Its competing phases and elements may have used one too. Put on one zero, their energies agreed within 0.13 meV per atom in nine of ten, but about one magnetic run in fifty ended in another state."}, "notes": ["The moments are spins alone, and a site's is that within a sphere whose radius is about 0.4 of its atom's shortest bond.", "A label such as Sc1 counts that element's sites, in the structure's order.", "The polarisation is averaged over about 0.1 eV."], "caution": "Some of these results are doubtful; see the notes after them.", "structure": {"cell": {"a": 3.825, "b": 12.401, "c": 12.529}, "sites": [["Sc", "4a", 0, 0, 0], ["Sc", "4c", 0, 0.4531, 0.25], ["Sc", "8f", 0, 0.2769, 0.6284], ["Ge", "4c", 0, 0.1071, 0.25], ["Se", "8f", 0, 0.3625, 0.0623]], "relaxed_in": "r²SCAN", "starting_structure": "a calculated one from the Alexandria database"}, "values": {"magnetic_order": "ferromagnetic", "kind_of_order_is_decided_in_this_method": false, "net_moment_μB_per_formula_unit": 0.56, "magnetisation_T": 0.044, "site_moments_μB": {"Sc1": 0.07, "Sc2": 0.04, "Sc3": 0.09}, "spin_polarisation_at_fermi_level_percent": 10, "list_of_orders": [{"order": "parallel spins", "energy_meV_per_magnetic_atom": -0.6}, {"order": "no moments", "energy_meV_per_magnetic_atom": 0}]}, "ground_state": {"method": "r²SCAN", "program": "dft", "energy_above_hull_meV_per_atom": 80}, "notes_on_the_results": {"notes": ["By their coarse meshes of k-points, the list's energies can be several meV off.", "The magnetic order is undecided, since the lowest states are too close to rank with confidence. One of them has no moments, and the values are for another. The pairs that Se bridges at over 140° are Sc–Se–Sc at 5.39 Å (179°). DFT often gives a metal weak moments that the real one lacks, so this one's may not be real.", "No state is clearly lower than this one, of those found from nine collinear starts. The list's distances and energies, per magnetic atom, are from rougher runs with fewer k-points, on the structure relaxed from parallel spins. With the full k-points, and relaxed only where that promised a gain, the best other state lies 0.6 meV per magnetic atom higher. One rougher run, whose opposed spins are slight within the atomic spheres, ended 1.0 meV per magnetic atom below parallel spins, and isn't counted among the other states. The atoms that count as magnetic here are 3/4 of the Sc."]}}